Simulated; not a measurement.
{"formula": "Ca6ZnSi2", "space_group": "Immm", "property": "magnetic ground state among collinear orders", "method": {"name": "r²SCAN", "program": "dft", "known_error": "On metals with no moment on V to Ni or in an f shell in our tests, it told rightly whether a magnet has a net moment or is an antiferromagnet in 4 of 7, gave moments to 7 of 18 that have no magnetic order, and made weak magnets' moments several times too large. Its competing phases and elements may have used any of our builds. Put on one zero, their energies agreed within 0.13 meV per atom in nine of ten, but about one magnetic run in fifty ended in another state."}, "notes": ["The moments are spins alone, and a site's is that within a sphere whose radius is about 0.4 of its atom's shortest bond.", "A label such as Ca1 counts that element's sites, in the structure's order.", "The polarisation is averaged over about 0.1 eV.", "r²SCAN can give a metal moments that are too large, or that the real one lacks, and can choose the wrong order."], "caution": "Some of these results are doubtful; see the notes after them.", "structure": {"cell": {"a": 9.779, "b": 10.042, "c": 10.748}, "sites": [["Ca", "8l", 0, 0.3094, 0.3256], ["Ca", "8m", 0.1976, 0, 0.2437], ["Ca", "8n", 0.1799, 0.2761, 0], ["Zn", "2a", 0, 0, 0], ["Zn", "2c", 0.5, 0.5, 0], ["Si", "4e", 0.3584, 0, 0], ["Si", "4j", 0.5, 0, 0.388]], "relaxed_in": "r²SCAN", "starting_structure": "a calculated one from the Alexandria database"}, "values": {"magnetic_order": "ferromagnetic", "kind_of_order_is_decided_in_this_method": true, "net_moment_μB_per_formula_unit": 1.07, "magnetisation_T": 0.047, "site_moments_μB": {"Ca1": 0.06, "Ca2": 0.05, "Ca3": 0.05, "Zn2": -0.16}, "spin_polarisation_at_fermi_level_percent": 46, "list_of_orders": [{"order": "parallel spins", "energy_meV_per_magnetic_atom": 0}, {"order": "spins opposed in half of the Zn2–Zn2 pairs at 8.83 Å", "energy_meV_per_magnetic_atom": 125}, {"order": "spins opposed in all of the Zn2–Zn2 pairs at 8.83 Å", "energy_meV_per_magnetic_atom": 267}, {"order": "no moments", "energy_meV_per_magnetic_atom": 280}]}, "ground_state": {"method": "r²SCAN", "program": "dft", "energy_above_hull_meV_per_atom": 85}, "notes_on_the_results": {"notes": ["By their coarse meshes of k-points, the list's energies can be several meV off.", "This is the lowest state found from five collinear starts. The list's distances and energies, per magnetic atom, are from rougher runs with fewer k-points, on the structure relaxed from parallel spins. With the two compared states relaxed and with the full k-points, the best other state lies 112 meV per magnetic atom higher. Most of the moment lies outside the spheres of the atoms that count as magnetic, so these energies aren't couplings between those atoms' spins. The atoms that count as magnetic here are half of the Zn."]}}